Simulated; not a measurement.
{"series": "Fluorite oxides with 8 Ti on cation sites, in a cell of 32 formula units, stress-free", "what_changes": "the host", "about": "These values are gathered from the members' own records, and the series may have further members that aren't given here. A pair of members is compared in the methods that have both. The methods disagree on it if two put it in opposite orders, each by more than any stated margin, and it's otherwise too close to tell if one is within that margin. Signs are counted likewise. A percentage is null where the mean size is within the margin. Agreement between methods doesn't show that they're right.", "quantities": [{"quantity": "the monoclinic (P2₁/c) phase's energy over the polar phase's, in meV per formula unit", "methods_and_checks": ["DFT, from structures that the learned potential PET-MAD proposed. Each semilocal functional has its own relaxations, and any other method is a single point on those of r²SCAN+rVV10. The nearest checks against measurements follow, for r²SCAN+rVV10. The tetragonal phase's energy over the monoclinic's at 0 K, against the heats of that change in hot HfO2 and ZrO2: 28% too high on 2 values (mark 30%); the change is 98% off. This missed our marks. Whether the dopants with which one lab found a high remanent polarisation (Y, La, Sr, Ba, Nd, Sm and Er) favour polar over monoclinic HfO2, at 6.25%, more than those with a low one (Al, Ga, In, Mg, Co and Ni): 42 of 42 pairs go the right way. This met our marks. The order within either group wasn't tested. Which way HfO2's phases move with more Y, Sr, Ba, Mg or Ce, against experiment: 5 of 6 go the right way. This met our marks. The wrong one is Mg's."], "members": [{"member": "Hf0.5Zr0.5O2", "note": "The polar phase isn't kept in r²SCAN.", "r²SCAN+rVV10": -58.2, "PBEsol": -75.9, "LDA": -65.1, "HSE06": -84.1}, {"member": "HfO2", "note": "The polar phase isn't kept in r²SCAN.", "r²SCAN+rVV10": -65.0, "PBEsol": -81.2, "LDA": -70.9, "HSE06": -90.4}, {"member": "ZrO2", "r²SCAN+rVV10": -51.1, "r²SCAN": -55.1, "PBEsol": -70.7, "LDA": -59.1, "HSE06": -64.4}], "agreement": {"margin": 2.0, "all methods": {"on_each_member's_sign": {"agree": 3, "disagree": 0}, "on_each_pair's_order": {"agree": 3, "disagree": 0}}, "PBEsol against r²SCAN+rVV10": {"on_each_member's_sign": {"agree": 3, "disagree": 0}, "on_each_pair's_order": {"agree": 3, "disagree": 0}, "mean_difference": -17.8, "mean_absolute_difference_as_percent_of_the_mean_size": 30.7, "mean_absolute_difference_in_changes_between_members_as_percent_of_their_mean_size": 24.5}, "LDA against r²SCAN+rVV10": {"on_each_member's_sign": {"agree": 3, "disagree": 0}, "on_each_pair's_order": {"agree": 3, "disagree": 0}, "mean_difference": -6.93, "mean_absolute_difference_as_percent_of_the_mean_size": 11.9, "mean_absolute_difference_in_changes_between_members_as_percent_of_their_mean_size": 15.1}, "HSE06 against r²SCAN+rVV10": {"on_each_member's_sign": {"agree": 3, "disagree": 0}, "on_each_pair's_order": {"agree": 3, "disagree": 0}, "mean_difference": -21.5, "mean_absolute_difference_as_percent_of_the_mean_size": 37.1, "mean_absolute_difference_in_changes_between_members_as_percent_of_their_mean_size": 90.6}}}, {"quantity": "the polar phase's gap, in eV", "methods_and_checks": ["DFT, from structures that the learned potential PET-MAD proposed. Each semilocal functional has its own relaxations, and any other method is a single point on those of r²SCAN+rVV10. The gap counts a defect's level. The nearest checks against measurements follow. The HSE06 gap, against a film of Hf0.5Zr0.5O2: 6% too high on 1 value (mark 10%). This met our marks."], "members": [{"member": "Hf0.5Zr0.5O2", "note": "The polar phase isn't kept in r²SCAN.", "r²SCAN+rVV10": 3.11, "PBEsol": 2.72, "LDA": 2.7, "HSE06": 4.34}, {"member": "HfO2", "note": "The polar phase isn't kept in r²SCAN.", "r²SCAN+rVV10": 3.05, "PBEsol": 2.68, "LDA": 2.67, "HSE06": 4.3}, {"member": "ZrO2", "r²SCAN+rVV10": 3.32, "r²SCAN": 3.49, "PBEsol": 2.74, "LDA": 2.71, "HSE06": 4.55}], "agreement": {"margin": 0.03, "all methods": {"on_each_member's_sign": {"agree": 3, "disagree": 0}, "on_each_pair's_order": {"agree": 1, "disagree": 0, "too_close_to_tell": 2}}, "PBEsol against r²SCAN+rVV10": {"on_each_member's_sign": {"agree": 3, "disagree": 0}, "on_each_pair's_order": {"agree": 2, "disagree": 0, "too_close_to_tell": 1}, "mean_difference": -0.447, "mean_absolute_difference_in_changes_between_members_as_percent_of_their_mean_size": 77.8}, "LDA against r²SCAN+rVV10": {"on_each_member's_sign": {"agree": 3, "disagree": 0}, "on_each_pair's_order": {"agree": 1, "disagree": 0, "too_close_to_tell": 2}, "mean_difference": -0.467, "mean_absolute_difference_as_percent_of_the_mean_size": 14.8, "mean_absolute_difference_in_changes_between_members_as_percent_of_their_mean_size": 85.2}, "HSE06 against r²SCAN+rVV10": {"on_each_member's_sign": {"agree": 3, "disagree": 0}, "on_each_pair's_order": {"agree": 3, "disagree": 0}, "mean_difference": 1.24, "mean_absolute_difference_as_percent_of_the_mean_size": 39.1, "mean_absolute_difference_in_changes_between_members_as_percent_of_their_mean_size": 7.4}}}, {"quantity": "the barrier to uniform reversal by the tetragonal structure, in meV per formula unit", "methods_and_checks": ["DFT, from structures that the learned potential PET-MAD proposed. Each semilocal functional has its own relaxations, and any other method is a single point on those of r²SCAN+rVV10. A barrier is its top over the starting state, so it leaves out the larger climb from any lower structure on the way. Barriers have no measured values. The nearest checks against measurements follow, for r²SCAN+rVV10. The steepest slope of a uniform reversal's energy against its polarisation, on the route where it's least, against the coercive fields along c of (111) HfO2 films with Ce, Y or Zr: 7.7 times as large on 5 values (mark 50%). This missed our marks. Films switch by nuclei and moving walls."], "members": [{"member": "Hf0.5Zr0.5O2", "note": "The polar phase isn't kept in r²SCAN.", "r²SCAN+rVV10": 38.5, "PBEsol": 40.0, "LDA": 50.3, "HSE06": 26.3}, {"member": "HfO2", "note": "The polar phase isn't kept in r²SCAN.", "r²SCAN+rVV10": 51.4, "PBEsol": 50.2, "LDA": 64.2, "HSE06": 32.6}, {"member": "ZrO2", "note": "No value, as the reversed state relaxed to a structure nearer to the tetragonal phase."}], "agreement": {"margin": 2.0, "all methods": {"on_each_member's_sign": {"agree": 2, "disagree": 0}, "on_each_pair's_order": {"agree": 1, "disagree": 0}}, "PBEsol against r²SCAN+rVV10": {"on_each_member's_sign": {"agree": 2, "disagree": 0}, "on_each_pair's_order": {"agree": 1, "disagree": 0}, "mean_difference": 0.15, "mean_absolute_difference_as_percent_of_the_mean_size": 3.0, "mean_absolute_difference_in_changes_between_members_as_percent_of_their_mean_size": 20.9}, "LDA against r²SCAN+rVV10": {"on_each_member's_sign": {"agree": 2, "disagree": 0}, "on_each_pair's_order": {"agree": 1, "disagree": 0}, "mean_difference": 12.3, "mean_absolute_difference_as_percent_of_the_mean_size": 27.4, "mean_absolute_difference_in_changes_between_members_as_percent_of_their_mean_size": 7.8}, "HSE06 against r²SCAN+rVV10": {"on_each_member's_sign": {"agree": 2, "disagree": 0}, "on_each_pair's_order": {"agree": 1, "disagree": 0}, "mean_difference": -15.5, "mean_absolute_difference_as_percent_of_the_mean_size": 34.5, "mean_absolute_difference_in_changes_between_members_as_percent_of_their_mean_size": 51.2}}}, {"quantity": "the barrier to uniform reversal across the cation planes, in meV per formula unit", "methods_and_checks": ["DFT, from structures that the learned potential PET-MAD proposed. Each semilocal functional has its own relaxations, and any other method is a single point on those of r²SCAN+rVV10. A barrier is its top over the starting state, so it leaves out the larger climb from any lower structure on the way. Barriers have no measured values. The nearest checks against measurements follow, for r²SCAN+rVV10. The steepest slope of a uniform reversal's energy against its polarisation, on the route where it's least, against the coercive fields along c of (111) HfO2 films with Ce, Y or Zr: 7.7 times as large on 5 values (mark 50%). This missed our marks. Films switch by nuclei and moving walls."], "members": [{"member": "Hf0.5Zr0.5O2", "note": "The polar phase isn't kept in r²SCAN.", "r²SCAN+rVV10": 104.4, "PBEsol": 104.7, "LDA": 101.4, "HSE06": 132.0}, {"member": "HfO2", "note": "The polar phase isn't kept in r²SCAN.", "r²SCAN+rVV10": 119.2, "PBEsol": 118.5, "LDA": 116.4, "HSE06": 143.0}, {"member": "ZrO2", "note": "Its own record lists a doubt. In r²SCAN the band across the cation planes settled on another way than in r²SCAN+rVV10, so its top (117.2 meV per formula unit) isn't counted as this route's barrier.", "r²SCAN+rVV10": 91.7, "PBEsol": 91.7, "LDA": 87.5, "HSE06": 136.4}], "agreement": {"margin": 2.0, "all methods": {"on_each_member's_sign": {"agree": 3, "disagree": 0}, "on_each_pair's_order": {"agree": 2, "disagree": 1}}, "PBEsol against r²SCAN+rVV10": {"on_each_member's_sign": {"agree": 3, "disagree": 0}, "on_each_pair's_order": {"agree": 3, "disagree": 0}, "mean_difference": -0.133, "mean_absolute_difference_as_percent_of_the_mean_size": 0.3, "mean_absolute_difference_in_changes_between_members_as_percent_of_their_mean_size": 3.6}, "LDA against r²SCAN+rVV10": {"on_each_member's_sign": {"agree": 3, "disagree": 0}, "on_each_pair's_order": {"agree": 3, "disagree": 0}, "mean_difference": -3.33, "mean_absolute_difference_as_percent_of_the_mean_size": 3.2, "mean_absolute_difference_in_changes_between_members_as_percent_of_their_mean_size": 5.1}, "HSE06 against r²SCAN+rVV10": {"on_each_member's_sign": {"agree": 3, "disagree": 0}, "on_each_pair's_order": {"agree": 2, "disagree": 1}, "mean_difference": 32.0, "mean_absolute_difference_as_percent_of_the_mean_size": 30.5, "mean_absolute_difference_in_changes_between_members_as_percent_of_their_mean_size": 76.0}}}, {"quantity": "the barrier on the lowest free path found, in meV per formula unit", "methods_and_checks": ["DFT, from structures that the learned potential PET-MAD proposed. Each semilocal functional has its own relaxations, and any other method is a single point on those of r²SCAN+rVV10. A barrier is its top over the starting state, so it leaves out the larger climb from any lower structure on the way. On a free path the rows of atoms needn't reverse in step, so its barrier depends on the cell's size. The main method is r²SCAN+rVV10. The other methods have only the saddle that is highest in the main one. Barriers have no measured values. The nearest checks against measurements follow, for r²SCAN+rVV10. The steepest slope of a uniform reversal's energy against its polarisation, on the route where it's least, against the coercive fields along c of (111) HfO2 films with Ce, Y or Zr: 7.7 times as large on 5 values (mark 50%). This missed our marks. Films switch by nuclei and moving walls."], "members": [{"member": "Hf0.5Zr0.5O2", "note": "The polar phase isn't kept in r²SCAN. Its own record lists a doubt. In LDA no saddle was found near the free path's top, so it has no value there. The structure found as the free path's top lies no higher than an end of its path in HSE06 (-32.1 meV per formula unit), so it's no top there, and isn't given as a barrier. The free path's top lies at -0.34 eV a cell in PET-MAD and 0.31 in r²SCAN+rVV10, where an atom has moved 0.05 Å from the path. So the search is a poor guide here, and it wasn't tested that this saddle still joins the two states.", "r²SCAN+rVV10": 9.4, "PBEsol": 15.3}, {"member": "HfO2", "note": "No value, for a reason that its own record gives."}, {"member": "ZrO2", "note": "Not every route had a reversed state to search towards. Its own record lists a doubt. In LDA no saddle was found near the free path's top, so it has no value there. The structure found as the free path's top lies no higher than an end of its path in r²SCAN (-0.8 meV per formula unit) and HSE06 (-24.6 meV per formula unit), so it's no top there, and isn't given as a barrier. ", "PBEsol": 20.4}]}, {"quantity": "the polarisation that reverses by the tetragonal structure, in μC/cm²", "methods_and_checks": ["DFT, from structures that the learned potential PET-MAD proposed. Each semilocal functional has its own relaxations, and any other method is a single point on those of r²SCAN+rVV10. The nearest checks against measurements follow, for r²SCAN+rVV10. The polarisation by the tetragonal route, against spontaneous ones inferred from Y-doped HfO2 films: 12% off on 3 values (mark 20%). This met our marks. That polarisation, against √3 times the remanent one of (111) HfO2 films with Ce, Y or Zr: 2.1 times as large on 5 values (mark 20%); the changes are 46% off; 2 of 2 go the right way. This missed our marks. A remanent value counts only the part of a film that is polar and switches."], "members": [{"member": "Hf0.5Zr0.5O2", "note": "The polar phase isn't kept in r²SCAN.", "r²SCAN+rVV10": 45.4, "PBEsol": 48.7, "LDA": 58.7}, {"member": "HfO2", "note": "The polar phase isn't kept in r²SCAN.", "r²SCAN+rVV10": 53.2, "PBEsol": 54.5, "LDA": 59.6}, {"member": "ZrO2", "note": "No value, as the reversed state relaxed to a structure nearer to the tetragonal phase."}], "agreement": {"margin": 0.3, "all methods": {"on_each_member's_sign": {"agree": 2, "disagree": 0}, "on_each_pair's_order": {"agree": 1, "disagree": 0}}, "PBEsol against r²SCAN+rVV10": {"on_each_member's_sign": {"agree": 2, "disagree": 0}, "on_each_pair's_order": {"agree": 1, "disagree": 0}, "mean_difference": 2.3, "mean_absolute_difference_as_percent_of_the_mean_size": 4.7, "mean_absolute_difference_in_changes_between_members_as_percent_of_their_mean_size": 25.6}, "LDA against r²SCAN+rVV10": {"on_each_member's_sign": {"agree": 2, "disagree": 0}, "on_each_pair's_order": {"agree": 1, "disagree": 0}, "mean_difference": 9.85, "mean_absolute_difference_as_percent_of_the_mean_size": 20.0, "mean_absolute_difference_in_changes_between_members_as_percent_of_their_mean_size": 88.5}}}, {"quantity": "the polarisation that reverses across the cation planes, in μC/cm²", "methods_and_checks": ["DFT, from structures that the learned potential PET-MAD proposed. Each semilocal functional has its own relaxations, and any other method is a single point on those of r²SCAN+rVV10. The nearest checks against measurements follow, for r²SCAN+rVV10. The polarisation by the tetragonal route, against spontaneous ones inferred from Y-doped HfO2 films: 12% off on 3 values (mark 20%). This met our marks. That polarisation, against √3 times the remanent one of (111) HfO2 films with Ce, Y or Zr: 2.1 times as large on 5 values (mark 20%); the changes are 46% off; 2 of 2 go the right way. This missed our marks. A remanent value counts only the part of a film that is polar and switches."], "members": [{"member": "Hf0.5Zr0.5O2", "note": "The polar phase isn't kept in r²SCAN.", "r²SCAN+rVV10": 72.3, "PBEsol": 70.8, "LDA": 67.7}, {"member": "HfO2", "note": "The polar phase isn't kept in r²SCAN.", "r²SCAN+rVV10": 71.3, "PBEsol": 70.4, "LDA": 67.8}, {"member": "ZrO2", "r²SCAN+rVV10": 79.2, "r²SCAN": 93.7, "PBEsol": 71.4, "LDA": 67.9}], "agreement": {"margin": 0.3, "all methods": {"on_each_member's_sign": {"agree": 3, "disagree": 0}, "on_each_pair's_order": {"agree": 0, "disagree": 0, "too_close_to_tell": 3}}, "PBEsol against r²SCAN+rVV10": {"on_each_member's_sign": {"agree": 3, "disagree": 0}, "on_each_pair's_order": {"agree": 3, "disagree": 0}, "mean_difference": -3.4, "mean_absolute_difference_as_percent_of_the_mean_size": 4.6, "mean_absolute_difference_in_changes_between_members_as_percent_of_their_mean_size": 87.3}, "LDA against r²SCAN+rVV10": {"on_each_member's_sign": {"agree": 3, "disagree": 0}, "on_each_pair's_order": {"agree": 0, "disagree": 0, "too_close_to_tell": 3}, "mean_difference": -6.47, "mean_absolute_difference_as_percent_of_the_mean_size": 8.7, "mean_absolute_difference_in_changes_between_members_as_percent_of_their_mean_size": 98.7}}}]}